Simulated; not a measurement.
{"formula": "C8H4O4Sn", "space_group": "C2", "property": "effective masses", "method": {"name": "r²SCAN+rVV10 without spin–orbit coupling or phonons, as the bare bands' conductivity masses, averaged over each edge's carriers at 300 K", "program": "The DFT code and BoltzTraP2 26.3.1", "known_error": "We have no test on bands as narrow as its holes', whose masses depend strongly on the functional, and whose real carriers often hop as small polarons, while in our tests the electrons' masses of 12 semiconductors were 8% off HSE06's."}, "notes": ["The layers lie in the ab plane.", "A carrier's mass is the harmonic mean over directions.", "The distance to the next band is the least at one k-point, among the states within 0.1 eV of the edge.", "Values are capped at 50 mₑ. A heavier mass is only rough, and the interpolation's noise can make it far too light.", "Coordinates of k are in the reciprocal axes of the conventional cell.", "The remaining notes are on the crystal's structure and ground state.", "The gap in r²SCAN+rVV10 is typically 20 to 30% too narrow, by our tests."], "structure": {"cell": {"a": 14.114, "b": 4.783, "c": 12.671, "beta": 118.56}, "sites": [["Sn", "4c", 0.1362, -0.0147, 0.045], ["H", "4c", 0.0849, 0.0389, 0.6417], ["H", "4c", 0.0999, 0.2273, 0.473], ["H", "4c", 0.2079, 0.6442, 0.296], ["H", "4c", 0.247, 0.0349, 0.4395], ["C", "4c", 0.0199, 0.3993, 0.1557], ["C", "4c", 0.02, 0.9506, 0.6536], ["C", "4c", 0.0401, 0.6277, 0.244], ["C", "4c", 0.0428, 0.739, 0.7377], ["C", "4c", 0.0839, 0.057, 0.4101], ["C", "4c", 0.1445, 0.7332, 0.3102], ["C", "4c", 0.1572, 0.6424, 0.8043], ["C", "4c", 0.1663, 0.9492, 0.3916], ["O", "4c", 0.0736, 0.2927, 0.8946], ["O", "4c", 0.0969, 0.3326, 0.1366], ["O", "4c", 0.1935, 0.4832, 0.7549], ["O", "4c", 0.2189, 0.742, 0.9101]], "relaxed_in": "r²SCAN+rVV10", "starting_structure": "a measured one from the Crystallography Open Database"}, "values": {"electron_mass_mₑ": 2.9, "electron_masses_by_direction_mₑ": {"along b": 1.2, "at 4° from a": 7.5, "at 4° from the normal to the ab plane": 24}, "electron_mass_within_layers_mₑ": 2.0, "electron_density_of_states_mass_mₑ": 4.6, "effective_density_of_conduction_states_at_300_K_per_cm3": 2.5e+20, "conduction_bottom_at": "zone-boundary point k = (0.5, 0.5, −0.5)", "distance_to_the_next_conduction_band_eV": 0.11, "hole_mass_mₑ": 6.1, "hole_masses_by_direction_mₑ": {"along b": 3.0, "along a": 6.1, "normal to the ab plane": "over 50"}, "hole_mass_within_layers_mₑ": 4.1, "hole_density_of_states_mass_mₑ": 9.7, "effective_density_of_valence_states_at_300_K_per_cm3": 7.6e+20, "valence_top_at": "near k = (0, 0.43, 0.12)", "distance_to_the_next_valence_band_eV": 0.63}, "ground_state": {"method": "r²SCAN+rVV10", "program": "dft", "energy_above_hull_meV_per_atom": 233, "magnetic_order": "none"}, "notes_on_the_results": {"notes": ["Holes, whose edge lies at a point near k = (0, 0.43, 0.12): 3.05 mₑ along b, 6.08 along a and 1800 normal to the ab plane, with a harmonic mean of 6.08. Within the layers the mass runs from 3.05 mₑ along b to 6.08 along a, with a harmonic mean of 4.06. Their density-of-states mass, with all bands and valleys, is 9.73 mₑ. At the edge's own wavevector, the next band lies 0.73 eV lower. Among the states within 0.1 eV of the edge, that vertical distance falls to about 0.63 eV."]}, "run_times": {"this_property": ["r²SCAN+rVV10 single point with band energies, 6 runs (34 atoms, 30 k-points): from 10 s (bands at 1 k-point) to 66 s (bands at 320 k-points) on 16 vCPUs, summing to 3.8 min.", "BoltzTraP2, band interpolation and Boltzmann transport (34 atoms, 3 bands, 534 irreducible k-points): 5 s on 4 vCPUs (AMD EPYC).", "Together these used 62 vCPU-minutes."]}}